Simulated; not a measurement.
{"formula": "C7H6BFO2", "space_group": "P-1", "property": "Bader charges", "method": {"name": "r²SCAN+rVV10, with Bader's analysis of the density", "program": "our DFT code", "known_error": "In our tests on over 100 crystals, our DFT code's and VASP's mean charges of an element differed by 0.01 e in the median, and by about 0.3 e at most, in perchlorates, where our DFT code's match a calculation with all the electrons."}, "notes": ["Sites are numbered by element in the order of the structure's list, and are given only where an element's atoms differ by 0.05 e or more.", "A Bader charge is not an oxidation state: in a salt it's usually smaller, and in an alloy it also counts how the atoms share the space.", "Our own script averages the atoms' charges, and gives any maximum of the density on a bond between two like atoms of a non-metal or metalloid to those atoms.", "The remaining notes are on the crystal's structure and ground state.", "In a crystal of molecules, the gap in r²SCAN+rVV10 was typically 35 to 45% narrower than by G₀W₀ in our tests."], "structure": {"cell": {"a": 3.778, "b": 6.251, "c": 13.835, "alpha": 97.7, "beta": 92.81, "gamma": 100.65}, "sites": [["C", "2i", 0.0126, 0.1666, 0.1084], ["C", "2i", 0.0273, 0.6201, 0.3108], ["C", "2i", 0.0684, 0.7303, 0.7933], ["C", "2i", 0.0737, 0.496, 0.2222], ["C", "2i", 0.1573, 0.481, 0.6181], ["C", "2i", 0.2511, 0.8366, 0.7232], ["C", "2i", 0.2894, 0.7063, 0.6369], ["H", "2i", 0.1352, 0.7956, 0.3256], ["H", "2i", 0.1649, 0.0349, 0.1127], ["H", "2i", 0.2016, 0.3892, 0.5492], ["H", "2i", 0.2319, 0.8988, 0.9399], ["H", "2i", 0.3583, 1.0118, 0.7349], ["H", "2i", 0.4248, 0.2945, 0.9565], ["B", "2i", 0.2711, 0.5405, 0.1296], ["O", "2i", 0.2266, 0.3416, 0.0664], ["O", "2i", 0.4615, 0.7283, 0.1055], ["F", "2i", 0.4646, 0.8043, 0.5668]], "relaxed_in": "r²SCAN+rVV10", "starting_structure": "a measured one from the Crystallography Open Database"}, "values": {"mean_charges_e": {"C": 0.03, "H": 0.17, "B": 2.29, "O": -1.41, "F": -0.69}, "charges_of_unlike_sites_e": {"C1": 0.45, "C2": -0.02, "C3": -0.05, "C4": -0.67, "C5": 0.01, "C6": 0.01, "C7": 0.47, "H1": 0.06, "H2": 0.09, "H3": 0.1, "H4": 0.05, "H5": 0.09, "H6": 0.64, "O1": -1.36, "O2": -1.46}, "mean_basin_volumes_Å3": {"C": 10.2, "H": 5.4, "B": 2.1, "O": 16.1, "F": 16.5}}, "ground_state": {"method": "r²SCAN+rVV10", "program": "our DFT code", "energy_above_hull_meV_per_atom": 257, "magnetic_order": "none"}, "notes_on_the_results": {"notes": ["The basins leave out 3% of the cell, where the density is under 0.001 electrons per bohr³.", "The remaining notes are on the crystal's structure and ground state.", "Its volume ends 5% smaller than in the measured structure from which it began. The calculation leaves out thermal and zero-point expansion."]}, "run_times": {"this_property": ["Our DFT code, r²SCAN+rVV10 single point with Bader charges (34 atoms, 140 k-points): 21 s on 16 vCPUs (AMD EPYC)."]}}